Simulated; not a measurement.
{"material": "LaAl₀.₅Sc₀.₅O₃/SrGeO₃ on SrTiO₃(001)", "family": "junctions of perovskite oxides", "design": {"substrate": "SrTiO3", "face": "001", "first": "LaAl0.5Sc0.5O3", "second": "SrGeO3"}, "junction": "LaAl₀.₅Sc₀.₅O₃/SrGeO₃ on SrTiO₃(001)", "structure": "perovskite", "substrate": "SrTiO₃", "face": "(001)", "method": {"program": "dft", "version": "0.2.0 for most permittivities and relaxations of superlattices", "settings": "PAW at 520 eV. Each layer is relaxed in r²SCAN as a strained bulk crystal. Its band edges are those of a dielectric-dependent hybrid, which is PBE0 with its share of exact exchange set once to the inverse of the layer's electronic permittivity in r²SCAN. r²SCAN adds the shifts from a finer k-mesh and from spin–orbit coupling. The potentials at the atoms of an r²SCAN superlattice line up the two layers, whose middles are held while the interfaces relax, and the barriers are the mean of its two interfaces'."}, "check_against_measurements": {"summary": "The barrier for holes was compared with five measured junctions (Schafranek et al., 2011; Treske et al., 2015; Baniecki et al., 2017; Kim et al., 2019; Hoffmann et al., 2026), which are too few for a verdict. Two of the five are photoemission values that their authors think 0.3 and 0.4 eV too small, and two more junctions were left out since laboratories disagree. Its mean error was 0.58 eV in a value, more than the measured values' mean size of 0.34 eV, and 0.43 eV in a change between two junctions, which beats predicting no change (0.73 eV) only through one of the five. Two barriers calculated as 1.1 eV were measured as 0.16 and 0.30 eV, and one calculated as −0.54 eV as 0.15 eV. HSE06, which hadn't been chosen beforehand, did better on the same five, with 0.37 eV in a value and 0.16 eV in a change. The barrier for electrons did worse than predicting no change, with a mean error of 1.2 eV on six junctions, whose values were derived from valence offsets and gaps, or from tunnelling fits that their authors call underestimates (Kim et al., 2017 and 2019; Cho et al., 2021). Alloys and the gaps are unchecked.", "properties": {"barrier for holes": {"bar": "missed, with too few cases, an error in a change of 0.43 eV, against a bar of 0.35 and 0.73 for predicting no change, and an error in a value of 0.58 eV, against a bar of 0.17", "least_change_taken_as_resolved": "0.75 eV"}}, "failed": {"barrier for electrons": "an error in a change of 0.83 eV, against a bar of 0.13 and 0.27 for predicting no change"}}, "warnings": "An alloy is one small ordered cell, the interfaces are undoped, and the atoms don't vibrate. Whether a layer could be grown, or would relax its strain, separate or take another structure, is untested. Each bulk layer keeps a centre of inversion, so a ferroelectric is calculated unpolarised. The superlattice's free planes can polarise. In five junctions with a titanate, barring their moves in the plane changed the r²SCAN line-up by up to 0.05 eV. Relaxed in the DFT code's r²SCAN, eleven alloys' lattice constants lay from 0.1% below to 0.8% above the interpolated ones, so an alloy's strains can be out by that much. Two B cations in equal amounts are in rock-salt order, whose gap may be far from a random alloy's. The layers share an AO plane at one interface and a BO₂ plane at the other, and the barriers are the mean of the two. Those planes leave no charge even where the cations' valences differ, so any electron gas is left out.", "definitions": "The barrier for electrons is the second layer's conduction edge less the first's, and that for holes is the first's valence edge less the second's. Of the four methods, the last is the result, and the only one that the check against measurements speaks of. The substrate only sets the lattice in the plane. Strain is positive under tension, against a lattice that in an alloy is interpolated linearly between calculated ones.", "barriers_from_the_first_layer_into_the_second_eV": {"r²SCAN": {"electrons": -3.832, "holes": -0.165}, "HSE06": {"electrons": -4.125, "holes": -0.056}, "dielectric-dependent hybrid": {"electrons": -4.178, "holes": -0.076}, "that hybrid with spin–orbit coupling": {"electrons": -4.185, "holes": -0.066}}, "calculated_alignment": "between straddling and staggered, as one barrier is under 0.1 eV", "layers": [{"material": "LaAl₀.₅Sc₀.₅O₃", "is_an_ordered_model_of_an_alloy": true, "strains_along_the_cell_vectors_in_the_plane_percent": [-0.43, -0.43], "principal_strains_in_the_plane_percent": [-0.43, -0.43], "strain_along_the_growth_percent": 0.42, "mean_bonds_A": {"Al–O": 1.915, "Sc–O": 2.076}, "mean_B_O_B_angles_degrees": {"in the plane": 158.4, "across the plane": 156.7}, "electronic_permittivity_r2scan": 4.55, "share_of_exact_exchange": 0.22, "orbitals_of_the_edges_r2scan": {"valence": {"O 2p": 0.952, "La 5p": 0.022, "La 5d": 0.021}, "conduction": {"O 2p": 0.032, "Sc 3d": 0.364, "La 5d": 0.092, "La 4f": 0.507}}, "gap_eV": {"r²SCAN": 4.874, "HSE06": 5.983, "dielectric-dependent hybrid": 6.459, "that hybrid with spin–orbit coupling": 6.456}, "structure_before_relaxing_A": {"symbols": ["O", "O", "O", "O", "O", "O", "O", "O", "O", "O", "O", "O", "Al", "Sc", "Sc", "Al", "La", "La", "La", "La"], "cell": [[5.524, 0.0, 0.0], [0.0, 5.524, 0.0], [0.0, 0.0, 7.866435]], "positions": [[1.2429, 1.5191, -0.196662], [4.0049, 1.2429, 0.196662], [1.5191, 4.2811, -0.196662], [4.2811, 4.0049, 0.196662], [0.276198, 0.0, 1.966609], [2.485802, 2.762, 1.966609], [1.2429, 1.5191, 4.12988], [4.0049, 1.2429, 3.736555], [1.5191, 4.2811, 4.12988], [4.2811, 4.0049, 3.736555], [-0.276198, 0.0, 5.899826], [3.038198, 2.762, 5.899826], [0.0, 0.0, 0.0], [2.762, 2.762, 0.0], [0.0, 0.0, 3.933218], [2.762, 2.762, 3.933218], [2.762, 0.0, 1.966609], [0.0, 2.762, 1.966609], [2.762, 0.0, 5.899826], [0.0, 2.762, 5.899826]]}, "structure_after_relaxing_A": {"symbols": ["O", "O", "O", "O", "O", "O", "O", "O", "O", "O", "O", "O", "Al", "Sc", "Sc", "Al", "La", "La", "La", "La"], "cell": [[5.524, 0.0, 0.0], [0.0, 5.524, 0.0], [0.042972, 0.0, 7.878562]], "positions": [[1.208747, 1.481484, 7.572752], [4.059708, 1.175678, 0.304617], [1.507263, 4.348322, 7.573945], [4.358225, 4.042516, 0.30581], [0.410314, 0.06125, 1.888813], [2.373172, 2.82325, 2.050468], [1.319194, 1.586322, 4.243898], [3.949261, 1.280516, 3.633471], [1.617711, 4.243484, 4.245091], [4.247777, 3.937678, 3.634664], [5.156658, -0.06125, 5.989749], [3.193799, 2.70075, 5.828094], [0.0, 0.0, 0.0], [2.762, 2.762, 0.0], [0.021486, 0.0, 3.939281], [2.783486, 2.762, 3.939281], [2.808732, -0.123189, 1.976517], [-0.025247, 2.638811, 1.962764], [2.758239, 0.123189, 5.902045], [0.068218, 2.885189, 5.915798]]}}, {"material": "SrGeO₃", "is_an_ordered_model_of_an_alloy": false, "strains_along_the_cell_vectors_in_the_plane_percent": [2.71, 2.71], "principal_strains_in_the_plane_percent": [2.71, 2.71], "strain_along_the_growth_percent": -1.91, "mean_bonds_A": {"Ge–O": 1.927}, "mean_B_O_B_angles_degrees": {"in the plane": 174.7, "across the plane": 171.5}, "electronic_permittivity_r2scan": 4.57, "share_of_exact_exchange": 0.219, "orbitals_of_the_edges_r2scan": {"valence": {"O 2p": 0.999}, "conduction": {"O 2s": 0.176, "O 2p": 0.274, "Ge 4s": 0.545}}, "gap_eV": {"r²SCAN": 0.878, "HSE06": 1.802, "dielectric-dependent hybrid": 2.205, "that hybrid with spin–orbit coupling": 2.206}, "structure_before_relaxing_A": {"symbols": ["O", "O", "O", "O", "O", "O", "O", "O", "O", "O", "O", "O", "Ge", "Ge", "Ge", "Ge", "Sr", "Sr", "Sr", "Sr"], "cell": [[5.524, 0.0, 0.0], [0.0, 5.524, 0.0], [0.0, 0.0, 7.484738]], "positions": [[1.2429, 1.5191, -0.18711], [4.0049, 1.2429, 0.18711], [1.5191, 4.2811, -0.18711], [4.2811, 4.0049, 0.18711], [0.276213, 0.0, 1.871184], [2.485787, 2.762, 1.871184], [1.2429, 1.5191, 3.929479], [4.0049, 1.2429, 3.555259], [1.5191, 4.2811, 3.929479], [4.2811, 4.0049, 3.555259], [-0.276213, 0.0, 5.613553], [3.038213, 2.762, 5.613553], [0.0, 0.0, 0.0], [2.762, 2.762, 0.0], [0.0, 0.0, 3.742369], [2.762, 2.762, 3.742369], [2.762, 0.0, 1.871184], [0.0, 2.762, 1.871184], [2.762, 0.0, 5.613553], [0.0, 2.762, 5.613553]]}, "structure_after_relaxing_A": {"symbols": ["O", "O", "O", "O", "O", "O", "O", "O", "O", "O", "O", "O", "Ge", "Ge", "Ge", "Ge", "Sr", "Sr", "Sr", "Sr"], "cell": [[5.524, 0.0, 0.0], [0.0, 5.524, 0.0], [0.0, 0.0, 7.460785]], "positions": [[1.381008, 1.380993, 7.370577], [4.143008, 1.381007, 0.090207], [1.380992, 4.142993, 7.370577], [4.142992, 4.143007, 0.090207], [0.1378, -4e-06, 1.865196], [2.6242, 2.761996, 1.865196], [1.381008, 1.380993, 3.8206], [4.143008, 1.381007, 3.640185], [1.380992, 4.142993, 3.8206], [4.142992, 4.143007, 3.640185], [5.3862, 4e-06, 5.595589], [2.8998, 2.762004, 5.595589], [0.0, -0.0, -0.0], [2.762, 2.762, -0.0], [0.0, -0.0, 3.730392], [2.762, 2.762, 3.730392], [2.754228, 5e-06, 1.865196], [0.007772, 2.762005, 1.865196], [2.769772, -5e-06, 5.595589], [-0.007772, 2.761995, 5.595589]]}}], "superlattice": {"thicknesses_A": {"LaAl₀.₅Sc₀.₅O₃": 21.7, "SrGeO₃": 24.2}, "atoms_held": [1, 3, 6, 8, 11, 14, 17, 20, 23, 26, 29, 31, 34, 36, 39, 42, 45, 48, 51, 53, 56, 59, 63, 66, 70, 73, 76, 79, 82, 85, 89, 92, 95, 98, 102, 105, 108, 111, 115, 118], "structure_before_relaxing_A": {"symbols": ["O", "O", "O", "O", "O", "O", "O", "O", "O", "O", "O", "O", "O", "O", "O", "O", "O", "O", "O", "O", "O", "O", "O", "O", "O", "O", "O", "O", "O", "O", "O", "O", "O", "Al", "Al", "Al", "Sc", "Sc", "Sc", "Sc", "Sc", "Al", "Al", "Al", "La", "La", "La", "La", "La", "La", "La", "La", "La", "La", "La", "O", "O", "O", "O", "O", "O", "O", "O", "O", "O", "O", "O", "O", "O", "O", "O", "O", "O", "O", "O", "O", "O", "O", "O", "O", "O", "O", "O", "O", "O", "O", "O", "O", "O", "O", "O", "O", "O", "O", "Ge", "Ge", "Ge", "Ge", "Ge", "Ge", "Ge", "Ge", "Ge", "Ge", "Ge", "Ge", "Ge", "Sr", "Sr", "Sr", "Sr", "Sr", "Sr", "Sr", "Sr", "Sr", "Sr", "Sr", "Sr", "Sr"], "cell": [[5.524, 0.0, 0.0], [0.0, 5.524, 0.0], [0.118173, 0.0, 45.913597]], "positions": [[1.283948, 1.481484, 45.607787], [1.208747, 1.481484, 7.572752], [1.251719, 1.481484, 15.451314], [4.10268, 1.175678, 8.183179], [4.145652, 1.175678, 16.061741], [1.582464, 4.348322, 45.60898], [1.507263, 4.348322, 7.573945], [1.550235, 4.348322, 15.452507], [4.401197, 4.042516, 8.184372], [4.444169, 4.042516, 16.062934], [0.410314, 0.06125, 1.888813], [0.453286, 0.06125, 9.767375], [0.496258, 0.06125, 17.645937], [2.373172, 2.82325, 2.050468], [2.416144, 2.82325, 9.92903], [2.459116, 2.82325, 17.807592], [1.319194, 1.586322, 4.243898], [1.362166, 1.586322, 12.12246], [1.405138, 1.586322, 20.001022], [3.949261, 1.280516, 3.633471], [3.992233, 1.280516, 11.512033], [4.035205, 1.280516, 19.390595], [1.617711, 4.243484, 4.245091], [1.660683, 4.243484, 12.123653], [1.703655, 4.243484, 20.002215], [4.247777, 3.937678, 3.634664], [4.290749, 3.937678, 11.513226], [4.333721, 3.937678, 19.391788], [5.156658, 5.46275, 5.989749], [5.19963, 5.46275, 13.868311], [3.193799, 2.70075, 5.828094], [3.236771, 2.70075, 13.706656], [3.279743, 2.70075, 21.585218], [0.0, 0.0, -0.0], [0.042972, 0.0, 7.878562], [0.085944, 0.0, 15.757124], [2.804972, 2.762, 7.878562], [2.847944, 2.762, 15.757124], [0.021486, 0.0, 3.939281], [0.064458, 0.0, 11.817843], [0.10743, 0.0, 19.696405], [2.783486, 2.762, 3.939281], [2.826458, 2.762, 11.817843], [2.86943, 2.762, 19.696405], [2.808732, 5.400811, 1.976517], [2.851704, 5.400811, 9.855079], [2.894676, 5.400811, 17.733641], [5.498753, 2.638811, 1.962764], [5.541725, 2.638811, 9.841326], [0.060697, 2.638811, 17.719888], [2.758239, 0.123189, 5.902045], [2.801211, 0.123189, 13.780607], [0.068218, 2.885189, 5.915798], [0.11119, 2.885189, 13.79436], [0.154162, 2.885189, 21.672922], [1.499181, 1.380993, 23.441034], [1.499181, 1.380993, 30.901819], [1.499181, 1.380993, 38.362604], [4.261181, 1.381007, 23.621449], [4.261181, 1.381007, 31.082234], [4.261181, 1.381007, 38.543019], [4.143008, 1.381007, 0.090207], [1.499165, 4.142993, 23.441034], [1.499165, 4.142993, 30.901819], [1.499165, 4.142993, 38.362604], [4.261165, 4.143007, 23.621449], [4.261165, 4.143007, 31.082234], [4.261165, 4.143007, 38.543019], [4.142992, 4.143007, 0.090207], [0.255973, 5.523996, 25.396438], [0.255973, 5.523996, 32.857223], [0.255973, 5.523996, 40.318008], [2.742373, 2.761996, 25.396438], [2.742373, 2.761996, 32.857223], [2.742373, 2.761996, 40.318008], [1.499181, 1.380993, 27.351842], [1.499181, 1.380993, 34.812627], [1.499181, 1.380993, 42.273412], [4.261181, 1.381007, 27.171427], [4.261181, 1.381007, 34.632212], [4.261181, 1.381007, 42.092997], [1.499165, 4.142993, 27.351842], [1.499165, 4.142993, 34.812627], [1.499165, 4.142993, 42.273412], [4.261165, 4.143007, 27.171427], [4.261165, 4.143007, 34.632212], [4.261165, 4.143007, 42.092997], [5.504373, 4e-06, 21.666046], [5.504373, 4e-06, 29.126831], [5.504373, 4e-06, 36.587616], [5.504373, 4e-06, 44.048401], [3.017973, 2.762004, 29.126831], [3.017973, 2.762004, 36.587616], [3.017973, 2.762004, 44.048401], [0.118173, 0.0, 23.531242], [0.118173, 0.0, 30.992027], [0.118173, 0.0, 38.452812], [2.880173, 2.762, 23.531242], [2.880173, 2.762, 30.992027], [2.880173, 2.762, 38.452812], [2.762, 2.762, 0.0], [0.118173, 0.0, 27.261634], [0.118173, 0.0, 34.722419], [0.118173, 0.0, 42.183204], [2.880173, 2.762, 27.261634], [2.880173, 2.762, 34.722419], [2.880173, 2.762, 42.183204], [2.872401, 5e-06, 25.396438], [2.872401, 5e-06, 32.857223], [2.872401, 5e-06, 40.318008], [0.125945, 2.762005, 25.396438], [0.125945, 2.762005, 32.857223], [0.125945, 2.762005, 40.318008], [2.887945, 5.523995, 21.666046], [2.887945, 5.523995, 29.126831], [2.887945, 5.523995, 36.587616], [2.887945, 5.523995, 44.048401], [0.110401, 2.761995, 29.126831], [0.110401, 2.761995, 36.587616], [5.634401, 2.761995, 44.048401]]}, "structure_after_relaxing_A": {"symbols": ["O", "O", "O", "O", "O", "O", "O", "O", "O", "O", "O", "O", "O", "O", "O", "O", "O", "O", "O", "O", "O", "O", "O", "O", "O", "O", "O", "O", "O", "O", "O", "O", "O", "Al", "Al", "Al", "Sc", "Sc", "Sc", "Sc", "Sc", "Al", "Al", "Al", "La", "La", "La", "La", "La", "La", "La", "La", "La", "La", "La", "O", "O", "O", "O", "O", "O", "O", "O", "O", "O", "O", "O", "O", "O", "O", "O", "O", "O", "O", "O", "O", "O", "O", "O", "O", "O", "O", "O", "O", "O", "O", "O", "O", "O", "O", "O", "O", "O", "O", "Ge", "Ge", "Ge", "Ge", "Ge", "Ge", "Ge", "Ge", "Ge", "Ge", "Ge", "Ge", "Ge", "Sr", "Sr", "Sr", "Sr", "Sr", "Sr", "Sr", "Sr", "Sr", "Sr", "Sr", "Sr", "Sr"], "cell": [[5.524, 0.0, 0.0], [0.0, 5.524, 0.0], [0.118173, 0.0, 45.913597]], "positions": [[1.563387, 1.354931, 45.891662], [1.208747, 1.481484, 7.572752], [1.229375, 1.496497, 15.456413], [4.10268, 1.175678, 8.183179], [4.120533, 1.150344, 16.057591], [1.491513, 4.07795, 45.881718], [1.507263, 4.348322, 7.573945], [1.563605, 4.365195, 15.460487], [4.401197, 4.042516, 8.184372], [4.458514, 4.023939, 16.061242], [0.246283, 0.007977, 1.868821], [0.453286, 0.06125, 9.767375], [0.467273, 0.058011, 17.640738], [2.502572, 2.79005, 1.95874], [2.416144, 2.82325, 9.92903], [2.489623, 2.791512, 17.785127], [1.273217, 1.648157, 4.144251], [1.362166, 1.586322, 12.12246], [1.389512, 1.564898, 19.922298], [3.88798, 1.232841, 3.67187], [3.992233, 1.280516, 11.512033], [4.05177, 1.311622, 19.452177], [1.668987, 4.289155, 4.138148], [1.660683, 4.243484, 12.123653], [1.619991, 4.157904, 19.898742], [4.306361, 3.881101, 3.673236], [4.290749, 3.937678, 11.513226], [4.284653, 3.938983, 19.46818], [5.174666, 5.464182, 5.976693], [5.19963, 5.46275, 13.868311], [3.159236, 2.704959, 5.818615], [3.236771, 2.70075, 13.706656], [3.149616, 2.745548, 21.686338], [0.054332, -0.02058, 0.014156], [0.042972, 0.0, 7.878562], [0.077172, -0.000969, 15.755856], [2.804972, 2.762, 7.878562], [2.850254, 2.760641, 15.755484], [-0.0044, 0.01348, 3.916345], [0.064458, 0.0, 11.817843], [0.118009, -0.026003, 19.67591], [2.810103, 2.768703, 3.925197], [2.826458, 2.762, 11.817843], [2.823348, 2.742033, 19.668215], [2.763022, 5.474671, 1.918658], [2.851704, 5.400811, 9.855079], [2.883342, 5.410863, 17.754983], [5.524105, 2.723784, 1.913971], [5.541725, 2.638811, 9.841326], [0.065077, 2.64234, 17.740663], [2.756605, 0.126755, 5.881989], [2.801211, 0.123189, 13.780607], [0.065164, 2.892643, 5.897688], [0.11119, 2.885189, 13.79436], [0.13572, 2.787566, 21.60459], [1.485456, 1.39896, 23.367969], [1.499181, 1.380993, 30.901819], [1.500641, 1.378732, 38.368163], [4.281942, 1.403442, 23.685686], [4.261181, 1.381007, 31.082234], [4.263995, 1.375313, 38.556867], [4.147059, 1.414761, 0.258397], [1.480819, 4.105878, 23.365076], [1.499165, 4.142993, 30.901819], [1.502431, 4.142063, 38.366776], [4.263027, 4.136116, 23.691655], [4.261165, 4.143007, 31.082234], [4.266553, 4.138142, 38.555793], [4.106507, 4.133238, 0.251354], [0.315901, 5.521303, 25.394293], [0.255973, 5.523996, 32.857223], [0.271039, 5.517072, 40.34763], [2.694309, 2.757895, 25.395531], [2.742373, 2.761996, 32.857223], [2.738558, 2.758993, 40.334914], [1.49974, 1.379068, 27.372067], [1.499181, 1.380993, 34.812627], [1.514078, 1.376835, 42.316717], [4.265213, 1.378121, 27.151759], [4.261181, 1.381007, 34.632212], [4.265784, 1.375416, 42.108399], [1.499652, 4.145354, 27.371076], [1.499165, 4.142993, 34.812627], [1.513982, 4.130681, 42.320106], [4.263007, 4.14718, 27.151729], [4.261165, 4.143007, 34.632212], [4.268611, 4.130835, 42.112407], [5.421359, -0.019318, 21.748552], [5.492773, -0.000222, 29.127421], [5.504373, 4e-06, 36.587616], [5.499656, -0.002156, 44.083148], [3.03114, 2.762257, 29.121861], [3.017973, 2.762004, 36.587616], [3.073012, 2.752811, 44.088435], [0.082195, 0.007202, 23.551132], [0.118173, 0.0, 30.992027], [0.122992, -0.004003, 38.469271], [2.909951, 2.767233, 23.516085], [2.880173, 2.762, 30.992027], [2.881772, 2.758342, 38.465926], [2.738546, 2.744308, 0.053018], [0.124598, 0.001465, 27.266766], [0.118173, 0.0, 34.722419], [0.118345, -0.010155, 42.234784], [2.876769, 2.763263, 27.257376], [2.880173, 2.762, 34.722419], [2.895534, 2.751531, 42.213096], [2.872336, 0.004582, 25.405131], [2.872401, 5e-06, 32.857223], [2.878091, -0.007724, 40.33815], [0.134122, 2.766798, 25.416687], [0.125945, 2.762005, 32.857223], [0.131786, 2.754717, 40.336974], [2.852617, 5.552028, 21.606508], [2.890083, 5.524105, 29.133173], [2.887945, 5.523995, 36.587616], [2.900438, 5.505926, 44.06186], [0.109962, 2.762182, 29.134307], [0.110401, 2.761995, 36.587616], [5.65177, 2.742767, 44.060211]]}}, "run_times": ["r²SCAN relaxation of a strained layer in the DFT code, 4 runs (20 atoms): 21 to 124 s each on 16 vCPUs (AMD EPYC, Intel Xeon).", "r²SCAN bands and permittivity of a strained layer in the DFT code, 2 runs (20 atoms): 137 to 182 s each on 16 vCPUs (Intel Xeon).", "r²SCAN, HSE06, dielectric-dependent hybrid and spin–orbit levels of a strained layer in the DFT code, 2 runs (20 atoms): 83 to 169 s each on 16 vCPUs (AMD EPYC, Intel Xeon).", "r²SCAN relaxation of the superlattice (120 atoms): 198 s on 16 vCPUs (Intel Xeon)."]}